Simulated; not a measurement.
{"property": "how strain changes a point defect's energies", "host": "zinc-blende ZnSe", "formula": "ZnSe", "defect": "Cl on a site of Se paired with Li on a site of Zn", "symbol": "Cl_Se–Li_Zn", "method": "Plane-wave PAW DFT, in a supercell of 256 sites with one k-point away from Γ, Gaussian smearing of 0.01 eV and no symmetry, at 0 K and without vibrations, dispersion or spin–orbit coupling. Each charge starts from its own lowest site, structure and spin, which a search of many sites, rebonded shapes and random moves had found in r²SCAN and HSE06, without strain and with an older build. HSE06 relaxed the atoms to 0.005 eV/Å without strain, and to 0.01 at each strain of the series. DD-r²SCAN and r²SCAN each moved the atoms again, without strain. Each method has its own lattice and elastic constants, and its cutoff's middle is 390 eV in HSE06, 450 eV in DD-r²SCAN and 450 eV in r²SCAN. DD-r²SCAN is a dielectric-dependent global hybrid on r²SCAN, whose 15.6% of exact exchange is the inverse of r²SCAN's optical permittivity. G₀W₀ gives only the slope of the host's gap, on r²SCAN's orbitals and lattice and among 6×6×6 k-points. Each relaxed cell was searched for lower electronic states. A strained one starts from the unstrained structure and magnetic order, so another form may come lower under strain. Dipoles come from the stress less the perfect supercell's, averaged over the defect's own symmetry.", "known_error": "Against measurements, and as a share of their mean size, HSE06 missed the volumes of 12 dopants in Si, Ge, GaAs and diamond by 20% on average, the pressure shifts of 16 levels in Si, Ge, GaAs and InP by 19%, and the traceless dipoles of 6 defects in Si and diamond by 26%, with every clear sign right. Most of those levels' shifts are largely the band's own. No other host was checked, and so no oxide or nitride.", "definitions": "Strain and stress are positive in tension. The conventional cell's a lies along x and its b in the plane of x and y, and tensors are listed as xx, yy, zz, yz, xz and xy. The elastic dipole is minus the formation energy's slope in the strain, with the atoms' chemical potentials fixed. The relaxation volume is that energy's slope in the pressure, where 1 Å³ is 6.24 meV/GPa. It's the crystal's change of volume at a fixed number of sites. An atom's listed neighbours are only its nearest, and may leave out bonds that are over about a tenth longer. Under biaxial strain the crystal is a film on the named plane with a free face, and under uniaxial stress a bar along the named direction with free sides, both by linear elasticity. Slopes are for the printed orientation under each equivalent plane or direction. The series takes at each sign the one that lowers the energy most, as if the defect could turn.", "notes": [], "host_crystal": {"space_group": "F-43m", "a_b_c_Å": {"HSE06": [5.701, 5.701, 5.701], "DD-r²SCAN": [5.664, 5.664, 5.664], "r²SCAN": [5.667, 5.667, 5.667]}, "volume_per_atom_Å3": {"HSE06": 23.16, "DD-r²SCAN": 22.71, "r²SCAN": 22.74}, "bulk_modulus_GPa": {"HSE06": 62, "DD-r²SCAN": 67, "r²SCAN": 65}, "elastic_constants_in_HSE06_GPa": {"C11": 87, "C12": 50, "C44": 40}, "band_gap_eV": {"HSE06": 2.34, "DD-r²SCAN": 2.82, "r²SCAN": 1.88}, "gap_under_pressure_meV_per_GPa": {"HSE06": 72.1, "DD-r²SCAN": 69.9, "r²SCAN": 65.6, "G₀W₀": 77.5}}, "states": [{"charge": 0, "net_spin_μB": 0, "structure_in_HSE06": {"point_group_within_0.04_Å": "3m", "in_words": "One Li has 3 Se at 2.49 Å and 1 Cl at 2.50 Å, and lies on a site of Zn, which in the perfect crystal has 4 neighbours at a mean 2.47 Å. One Cl has 1 Li at 2.50 Å and 3 Zn at 2.59 to 2.60 Å, and lies 0.17 Å from a site of Se, which in the perfect crystal has 4 neighbours at a mean 2.47 Å.", "nearest_atoms_Å": ["Li 0.72 0.72 -0.72", "Cl -0.72 -0.72 0.72", "Se 2.21 2.21 0.62", "Se 2.21 -0.62 -2.21", "Se -0.62 2.21 -2.21", "Zn 0.89 -2.15 2.15", "Zn -2.15 -2.15 -0.89", "Zn -2.15 0.90 2.15"]}, "Bader_charges_and_volumes_in_HSE06": "Li +0.88 e and 3.8 Å³; Cl -0.72 e and 31.0 Å³; the perfect host's Se -0.86 e and 31.6 Å³; the perfect host's Zn +0.86 e and 14.7 Å³", "elastic_dipole_eV": {"HSE06": [0.2, 0.2, 0.2, 0.0, 0.0, 0.0], "DD-r²SCAN": [0.2, 0.2, 0.2, 0.0, 0.0, 0.0], "r²SCAN": [0.2, 0.2, 0.2, 0.0, 0.0, 0.0]}, "relaxation_volume_Å3": {"HSE06": 0.5, "DD-r²SCAN": 0.4, "r²SCAN": 0.5}, "slopes_of_the_formation_energy": {"meV_per_%_of_biaxial_strain": {"(0 0 1), (0 1 0), (1 0 0)": {"HSE06": -2, "DD-r²SCAN": -1, "r²SCAN": -2}}, "meV_per_%_of_strain_under_uniaxial_stress": {"[1 1 0], [1 -1 0], [1 0 -1], [0 1 1], [0 1 -1], [1 0 1]": {"HSE06": -1, "DD-r²SCAN": -1, "r²SCAN": -1}}}}], "agreement_of_the_methods": "Each of the defect's volumes and slopes has 3 methods. All are close to zero in every method.", "series_in_HSE06": {"hydrostatic_pressure": {"volume_change_%": [-1.5, 0.0, 1.5], "pressure_GPa": [0.97, 0.0, -0.9], "band_gap_eV": [2.405, 2.338, 2.271], "charge_0": {"change_in_formation_energy_meV": [-1, 0, -6], "mean_distance_from_Li_to_its_3_nearest_Se_Å": [2.473, 2.494, 2.516], "mean_distance_from_Cl_to_its_1_nearest_Li_Å": [2.463, 2.497, 2.53]}}, "biaxial_strain_on_(0 0 1)_unless_another_is_named": {"strain_%": [-2.0, -1.0, 0.0, 1.0, 2.0], "stress_GPa": [-1.68, -0.82, 0.0, 0.77, 1.49], "volume_change_per_unit_strain": 0.85, "band_gap_eV": [2.349, 2.346, 2.338, 2.247, 2.16], "charge_0": {"change_in_formation_energy_meV": [-13, -2, 0, -5, -18], "mean_distance_from_Li_to_its_3_nearest_Se_Å": [2.473, 2.484, 2.494, 2.505, 2.517], "mean_distance_from_Cl_to_its_1_nearest_Li_Å": [2.46, 2.476, 2.497, 2.518, 2.539]}}, "uniaxial_stress_along_[1 1 0]_unless_another_is_named": {"strain_%": [-1.0, 0.0, 1.0], "stress_GPa": [-0.81, 0.0, 0.78], "volume_change_per_unit_strain": 0.43, "band_gap_eV": [2.31, 2.338, 2.292], "charge_0": {"change_in_formation_energy_meV": [-1, 0, -2], "mean_distance_from_Li_to_its_3_nearest_Se_Å": [2.489, 2.494, 2.498], "mean_distance_from_Cl_to_its_1_nearest_Li_Å": [2.483, 2.497, 2.515]}}}, "run_times": ["HSE06 relaxation and search for lower states of the perfect supercell, in the DFT code (256 atoms): 89 s on one H100.", "HSE06 relaxation and search for lower states, in the DFT code (256 atoms): 109 s on one H100.", "HSE06 relaxations and searches for lower states under strain of the perfect supercell, in the DFT code, 3 runs (256 atoms): 170 to 328 s each on one H100.", "HSE06 relaxations and searches for lower states under strain, in the DFT code (256 atoms): 735 s on one H100.", "DD-r²SCAN relaxation and search for lower states of the perfect supercell, in the DFT code (256 atoms): 132 s on one H100.", "DD-r²SCAN relaxation and search for lower states, in the DFT code (256 atoms): 135 s on one H100.", "r²SCAN relaxation and search for lower states of the perfect supercell, in the DFT code (256 atoms): 343 s on 32 vCPUs (Intel Xeon).", "r²SCAN relaxation and search for lower states, in the DFT code (256 atoms): 458 s on 32 vCPUs (Intel Xeon 6975P-C)."]}